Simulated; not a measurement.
{"material": "amorphous Hf₃₅Lu₃₄Zr₃₁ oxide", "nominal_atomic_percent": {"Hf": 12.37, "Lu": 12.01, "O": 64.66, "Zr": 10.95}, "how_its_cells_were_made": "The learned potential PET-MAD-S 1.6 cooled 6 melts of about 100 atoms (starting temperature 4300 to 4500 K) at 96 to 300 K/ps, with its pressure corrected to DFT's, to 45% of their starting temperature, and then to 300 K in a few ps. VASP, in r²SCAN+rVV10 without spin, then relaxed each glass's atoms and volume at 0 K. Springs kept the hot anions from pairing. So fast a quench leaves more disorder than a real glass has, and the composition may really crystallise or unmix.", "cell": "Number 2 of 5. One cell's values scatter about the glass's.", "atoms_in_the_cell": {"Hf": 13, "Lu": 12, "O": 66, "Zr": 11}, "structure": {"method": "A learned potential's quench, last relaxed in r²SCAN+rVV10 by our DFT code.", "cubic_cell_side_angstrom": 10.953, "positions_angstrom": {"Hf": [[9.61, 8.65, 1.27], [10.65, 2.52, 5.34], [8.57, 0.35, 6.28], [6.3, 10.67, 0.84], [7.82, 5.48, 9.89], [7.11, 5.73, 1.84], [3.83, 3.81, 4.5], [7.13, 7.75, 6.62], [9.27, 8.4, 8.76], [8.08, 2.36, 0.16], [5.16, 0.35, 4.97], [3.35, 9.69, 1.93], [4.0, 6.14, 0.76]], "Lu": [[0.77, 10.53, 7.71], [5.72, 7.93, 9.38], [10.86, 5.56, 0.06], [10.26, 8.75, 5.41], [3.15, 2.21, 7.15], [7.24, 2.67, 3.33], [6.95, 9.0, 3.53], [1.87, 0.45, 4.07], [9.26, 0.4, 3.08], [6.5, 0.28, 8.55], [1.61, 7.3, 3.55], [10.85, 5.8, 7.31]], "O": [[2.07, 5.77, 10.82], [4.87, 5.31, 5.48], [8.45, 3.66, 9.43], [2.41, 9.3, 3.7], [0.23, 7.71, 0.33], [7.25, 9.12, 8.1], [3.53, 4.13, 8.58], [10.45, 10.88, 4.79], [6.88, 0.41, 3.77], [10.38, 10.55, 1.35], [10.17, 3.87, 6.82], [10.42, 8.2, 3.24], [2.49, 1.88, 0.05], [4.65, 2.28, 5.54], [4.32, 0.36, 0.73], [4.87, 7.58, 7.25], [8.0, 9.95, 1.91], [8.86, 2.17, 1.94], [9.67, 9.91, 7.35], [0.21, 5.82, 2.31], [8.85, 5.88, 0.64], [8.43, 8.51, 10.54], [10.1, 1.77, 10.4], [4.59, 1.24, 8.6], [8.24, 1.46, 7.95], [10.51, 1.32, 7.03], [8.18, 7.37, 2.51], [3.86, 4.08, 0.68], [1.89, 1.2, 8.63], [2.73, 2.71, 3.09], [6.74, 7.09, 4.75], [2.53, 9.53, 0.0], [1.85, 6.65, 7.99], [4.08, 0.51, 3.25], [8.73, 1.91, 4.86], [2.63, 4.28, 6.19], [1.62, 2.04, 5.52], [5.37, 9.19, 1.99], [6.13, 6.41, 10.95], [9.12, 7.34, 6.88], [5.24, 6.2, 2.51], [10.9, 6.61, 5.18], [0.24, 1.88, 3.09], [1.91, 0.23, 1.92], [8.11, 9.31, 5.33], [0.5, 4.12, 9.2], [5.26, 3.41, 3.1], [8.03, 4.75, 3.33], [7.07, 4.1, 0.57], [7.05, 6.47, 8.31], [5.43, 9.93, 10.01], [3.36, 0.03, 6.02], [2.85, 9.51, 8.39], [3.04, 7.56, 1.86], [3.85, 7.25, 10.01], [9.71, 6.31, 9.16], [5.03, 9.1, 4.92], [6.3, 1.72, 1.41], [2.64, 5.27, 3.47], [2.99, 7.17, 5.37], [7.51, 0.6, 10.42], [1.27, 9.17, 6.18], [0.25, 8.9, 9.03], [6.53, 0.24, 6.43], [0.72, 3.56, 0.92], [10.6, 4.21, 4.19]], "Zr": [[1.11, 3.98, 2.84], [1.86, 7.94, 9.92], [4.18, 2.18, 1.7], [9.98, 2.6, 8.52], [0.54, 1.35, 1.05], [9.68, 6.06, 3.62], [2.31, 3.76, 10.15], [4.77, 6.93, 4.35], [3.48, 5.73, 7.23], [3.37, 0.17, 9.77], [3.27, 8.98, 6.39]]}}, "density": {"method": "The volume that VASP's r²SCAN+rVV10 gave after the learned potential's quench.", "known_error": "It was 4% from the measured density (root mean square) in 45 oxide glasses and dense films.", "g_per_cm3": 8.19}, "thermal_conductivity": {"method": "Calculated by the harmonic theory of Allen and Feldman, in r²SCAN+rVV10 without spin, by our plane-wave PAW DFT code. That relaxed the cell's atoms again at its volume, to 0.003 eV/Å, and found its force constants by perturbation theory, at 500 eV and Γ. They were interpolated to 4×4×4 wavevectors, with the long-ranged forces of the Born charges. A mode's diffusivity sums its couplings to the others by the heat flux, and we gave that sum's delta function a Gaussian's standard deviation of 1.1 meV, which is four spacings of the lower half of the modes. The modes have Bose–Einstein statistics, and the structure is frozen at every temperature. Anharmonicity, the long free paths of sound waves, any electrons' heat and a film's interfaces are left out.", "known_error": "It usually reads low, and it failed its check on films. For about 55 bulk oxide glasses at room temperature, it gave a median 0.8 of the measured value, and 0.65 to 1.1 for eight in ten. About a quarter of those were measured as diffusivities, which we multiplied by our own heat capacities. For 19 oxide and nitride films the median was 0.8 too, but that range was 0.5 to 1.6, and it predicted the changes between one laboratory's films no better than assuming none. In–Zn and In–Ga–Zn oxides read 0.45 to 0.75, and no oxide of Hf or Zr could be checked. Other temperatures are nearly unchecked, and the cold values can be much lower still, as Si₃N₄'s was at 100 K.", "at_300_k_w_per_m_k": 0.847, "along_x_y_and_z_at_300_k_w_per_m_k": [0.794, 0.845, 0.901], "by_temperature_w_per_m_k": {"100 K": 0.424, "150 K": 0.585, "200 K": 0.704, "250 K": 0.788, "300 K": 0.847, "400 K": 0.919, "500 K": 0.959, "600 K": 0.982}}, "dielectric_response": {"method": "Perturbation theory in r²SCAN+rVV10 by our DFT code, on a shifted 2×2×2 mesh, with the ions' part from the harmonic modes at Γ. One soft mode can dominate that part in a cell.", "known_error": "These weren't themselves checked against measurements. In 356 oxide cells both constants were a median 2% above those of a method in VASP, whose static constant erred by about 25% against measured oxides. That one was 1.6 to 1.8 times too high for five of nine films with much La or Zr, and only 0.4 to 0.6 of the four highest measured constants, those of Nb₂O₅, SrTa₂O₆, LaLuO₃ and a bismuth borate.", "electronic_dielectric_constant": 4.35, "static_dielectric_constant": 20.6, "mean_born_charges_e": {"Hf": 4.96, "Lu": 3.7, "O": -2.49, "Zr": 5.02}}, "notes_on_the_results": {"remarks": ["1 of the 6 melts showed Bragg peaks at first, and ended amorphous only when cooled again, faster.", "One melt gave no relaxation. The relaxation stalled."]}, "run_times": ["r²SCAN+rVV10 relaxation, perturbation theory with a field and Allen–Feldman sums in our DFT code (102 atoms): 919 s on 16 vCPUs (AMD EPYC)."]}